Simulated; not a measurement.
{"formula": "SrMgSn", "space_group": "P6_3mc", "property": "relaxed structure and formation energy", "method": {"name": "r²SCAN", "program": "dft", "known_error": "On alloys and other crystals with few anions or none in our tests, it missed measured formation enthalpies by 0.05 eV per atom and volumes by 1.5% on average. Its competing phases and elements may have used any of our builds. Put on one zero, their energies agreed within 0.13 meV per atom in nine of ten, but about one magnetic run in fifty ended in another state."}, "notes": ["A learned potential took the relaxation's first steps, and DFT finished it. No distortion of lower symmetry was looked for, except any that an order of spins or orbitals brings, so the crystal may be unstable against one.", "The values with spin–orbit coupling rest on a further run, with no atom moved. All the others leave it out.", "The hull is built from a list of measured and predicted phases of these elements, in the same method. Most of those were relaxed by a learned potential and then loosely by DFT, which in a few left the potential's cell as it was.", "The formation energy is relative to fcc Sr (ferromagnetic in r²SCAN, unlike the real metal; the moments lower that metal by about 8 meV per Sr atom), hcp Mg and grey Sn.", "r²SCAN puts grey tin, the reference for Sn, about 0.1 eV per atom too far below white tin, the metal (against the real difference in Mehl et al., arXiv:2010.07168). So a metal's formation energy can be about 0.1 eV too high for each Sn atom, as our fit to measured intermetallics also finds, with a wide scatter. That changes its energy above the hull only where elemental Sn is a competing phase."], "caution": "Some of these results are doubtful; see the notes after them.", "structure": {"cell": {"a": 5.005, "c": 8.252}, "sites": [["Sr", "2a", 0, 0, 0], ["Mg", "2b", "1/3", "2/3", 0.2177], ["Sn", "2b", "1/3", "2/3", 0.7879]], "relaxed_in": "r²SCAN", "before_relaxation": {"source": "a calculated one from the Alexandria database", "space_group": "P6_3mc", "cell": {"a": 5.041, "c": 8.156}, "sites": [["Sr", "2a", 0, 0, 0], ["Mg", "2b", "1/3", "2/3", 0.218], ["Sn", "2b", "1/3", "2/3", 0.786]]}}, "values": {"formation_energy_eV_per_atom": -0.616, "energy_above_hull_meV_per_atom": 51, "cohesive_energy_eV_per_atom": 2.87, "band_gap_eV": 0.0, "states_at_fermi_level_per_eV_per_atom": 0.05, "unenhanced_sommerfeld_coefficient_mJ_per_K2_per_mol_of_atoms": 0.13, "density_g_per_cm3": 4.28, "volume_Å3_per_atom": 29.83, "magnetic_order": "none", "formation_energy_with_spin_orbit_eV_per_atom": -0.617, "band_gap_with_spin_orbit_eV": 0.0, "states_at_fermi_level_with_spin_orbit_per_eV_per_atom": 0.06, "dimensions_of_bonding": 3, "is_polar": true, "nearest_neighbours_Å": {"Mg–Sn": 2.95, "Sr–Sn": 3.38}, "neighbours": {"Sr": "6 Sn (3 at 3.38 and 3 at 3.74 Å), 6 Mg (3 at 3.40 and 3 at 3.71 Å) and 2 Sr at 4.13 Å", "Mg": "4 Sn (3 at 2.95 and 1 at 3.55 Å) and 6 Sr (3 at 3.40 and 3 at 3.71 Å)", "Sn": "4 Mg (3 at 2.95 and 1 at 3.55 Å) and 6 Sr (3 at 3.38 and 3 at 3.74 Å)"}, "lowest_mixture_of_other_formulas": [{"formula": "Sr3Mg4Sn4", "space_group": "Immm", "share_of_atoms": 0.749, "formation_energy_eV_per_atom": -0.601, "structure_is_from": "Alexandria"}, {"formula": "Sr2Sn", "space_group": "Pnma", "share_of_atoms": 0.183, "formation_energy_eV_per_atom": -0.753, "structure_is_from": "the Materials Project"}, {"formula": "Sr2Mg17", "space_group": "P6_3/mmc", "share_of_atoms": 0.068, "formation_energy_eV_per_atom": -0.053, "structure_is_from": "the Materials Project"}], "energy_above_that_mixture_meV_per_atom": -24}, "measured": ["Measured on SrMgSn (Pnma): volume 29.35 Å³/atom (diffraction)."], "notes_on_the_results": {"notes": ["The states at the Fermi level are averaged over about 0.1 eV. Its bands overlap so little that this average may be what gives it most of them, so they and the Sommerfeld coefficient are only rough.", "The crystal lies 51 meV per atom above another structure of this formula, a measured one (COD 1523525) in space group Pnma. That structure has a formation energy of −0.667 eV per atom and 29.6 Å³ per atom, and is listed with 12 atoms in its primitive cell. On its own mesh of k-points, that structure's gap is 0.2 eV in r²SCAN (a full calculation, which looks between those k-points, may find it up to 1 eV narrower, or closed).", "No moments survive from a start with parallel spins.", "It has no gap, as the valence and conduction bands overlap, by at least 0.18 eV.", "With spin–orbit coupling it has no gap, as the valence and conduction bands overlap by at least 0.26 eV. Without it there is none, as they overlap by at least 0.18 eV. The two overlaps come from different k-points, so a change in them needn't all be the coupling's.", "Its bands, in r²SCAN, touch or overlap only slightly, and that functional can close a real gap."]}, "run_times": {"relaxation_and_ground_state": ["The learned potential PET-MAD, first guess at the structure, which DFT may not use (6 atoms): 11 s on 4 vCPUs (Intel Xeon).", "r²SCAN single point, 4 runs (6 atoms): from 11 s (245 k-points, light settings) to 27 s (600 k-points) on 4 vCPUs (Intel Xeon), summing to 65 s.", "r²SCAN relaxation (6 atoms, 320 k-points, 3 steps): 21 s on 4 vCPUs (Intel Xeon).", "r²SCAN single point with band energies, 2 runs (6 atoms, 320 k-points): 18 s (bands at 125 k-points) and 23 s (bands at 15 k-points) on 4 vCPUs (Intel Xeon).", "r²SCAN single point with band energies (6 atoms, 320 k-points, bands at 326 k-points): 13 s on 16 vCPUs (Intel Xeon).", "r²SCAN single point with density of states (6 atoms, 144 k-points, 1,152-point k-mesh for the density of states): 23 s on 4 vCPUs (Intel Xeon).", "r²SCAN+SOC single point with density of states (6 atoms, 144 k-points, 1,152-point k-mesh for the density of states): 10 s on 16 vCPUs (AMD EPYC).", "r²SCAN+SOC single point with band energies (6 atoms, 144 k-points, bands at 11 k-points): 26 s on 4 vCPUs (Intel Xeon).", "Together these used 19 vCPU-minutes."]}}